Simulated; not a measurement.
{"formula": "AgRhMo2O8", "space_group": "P-3m1", "property": "electric field gradients and quadrupole couplings", "method": {"name": "r²SCAN", "program": "dft", "known_error": "In our tests on 74 crystals, 83 quadrupole couplings of various elements lay typically 10% from the measured ones, and within 25% four times in five, though small ones can be far off."}, "notes": ["The gradients are for atoms at rest. Vzz is the tensor's principal value of largest size. A coupling is the size of eQVzz/h, for the isotope's tabulated quadrupole moment Q (Stone, IAEA, INDC(NDS)-0833, 2021). A site's number counts its element's sites in the structure's order.", "The remaining notes are on the crystal's structure and ground state.", "r²SCAN puts Cu's and Ag's filled d levels too high, so such a compound's gap is typically 0.8 to 1.5 eV too narrow, and can close."], "structure": {"cell": {"a": 5.683, "c": 6.39}, "sites": [["Ag", "1a", 0, 0, 0], ["Rh", "1b", 0, 0, 0.5], ["Mo", "2d", "1/3", "2/3", 0.2257], ["O", "2d", "1/3", "2/3", 0.9572], ["O", "6i", 0.1607, 0.8393, 0.3119]], "relaxed_in": "r²SCAN", "starting_structure": "a calculated one from the Alexandria database"}, "values": {"sites": {"Ag": {"Vzz_1e21_V_per_m2": -6.42, "asymmetry": 0.0}, "Rh": {"Vzz_1e21_V_per_m2": -0.66, "asymmetry": 0.0}, "Mo": {"Vzz_1e21_V_per_m2": 1.22, "asymmetry": 0.0, "isotope": "95Mo", "quadrupole_coupling_size_MHz": 0.648, "highest_NQR_line_MHz": 0.194}, "O1": {"Vzz_1e21_V_per_m2": 1.74, "asymmetry": 0.0, "Vzz_axis": "along c (towards a neighbouring Mo)", "isotope": "17O", "quadrupole_coupling_size_MHz": 1.08, "highest_NQR_line_MHz": 0.323}, "O2": {"Vzz_1e21_V_per_m2": 7.21, "asymmetry": 0.05, "Vzz_axis": "towards a neighbouring Rh", "isotope": "17O", "quadrupole_coupling_size_MHz": 4.46, "highest_NQR_line_MHz": 1.34}}}, "ground_state": {"method": "r²SCAN", "program": "dft", "energy_above_hull_meV_per_atom": 49, "magnetic_order": "none"}, "notes_on_the_results": {"notes": ["By Löwdin's projections, O1's p orbital along the axis of Vzz holds 1.50 electrons, and the two across it 1.61 each on average; O2's p orbital along the axis of Vzz holds 1.49 electrons, and the two across it 1.69 each on average. These counts move charge from anions to cations, so they compare only between sites with like neighbours, and to about 0.03 electron. In our tests an imbalance of under 0.2 electron followed the gradient poorly."]}, "run_times": {"this_property": ["r²SCAN single point with electric field gradients (12 atoms, 288 k-points): 13 s on 4 vCPUs (AMD EPYC).", "r²SCAN single point (12 atoms, 288 k-points): 16 s on 4 vCPUs (AMD EPYC).", "Together these used 1.9 vCPU-minutes."]}}